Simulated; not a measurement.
{"formula": "AgZn2AlS4", "space_group": "I-42m", "property": "point defect", "of": {"defect": "Ni on Zn's site"}, "method": {"name": "r²SCAN supercell at one k-point, searched from several starting structures in PBEsol, corrected for its size, and set against HSE06's band edges", "program": "VASP 6.6.1, with our DFT code for the band edges and the permittivity, and pydefect 0.10.1 for the correction", "known_error": "Twenty-nine levels of Ti to Cu, nearly all in tetrahedral semiconductors, were 0.2 eV from measured ones on average, but both in gaps of over 3.5 eV were 0.8 too high; formation energies were 0.5 eV off for Schottky and Frenkel pairs, nearly all in halides, and a like calculation of neutral oxygen vacancies was 0.8 eV off."}, "notes": ["Charges from +4 to −2 were calculated, in a supercell of 48 atoms whose images lie 10.2 Å apart. There, at one mean-value k-point, away from Γ, VASP relaxed 28 defect structures with PBEsol, and then, with r²SCAN, the best at each charge that the defect held. A relaxation stops, often at its first step in the second functional, once it is predicted to gain under 4 meV more in the first or 8 meV in the second, and that gain is counted. One that runs out of steps may have up to 50 meV left. The size correction (after Kumagai and Oba) uses a static permittivity of 8.1 to 8.3 by axis.", "Where Ni has a partly filled d or f shell, its levels are less sure, since r²SCAN misplaces such a shell.", "The remaining notes are on the crystal's structure and ground state.", "r²SCAN puts Cu's and Ag's filled d levels too high, so such a compound's gap is typically 0.6 to 1.1 eV too narrow, and can close."], "caution": "Some of these results are doubtful; see the notes after them.", "values": {"host_band_gap_eV": 3.09, "stable_charges": [1, 0, -1], "transition_levels": [{"charges": "+1/0", "above_valence_band_eV": 0.45, "below_conduction_band_eV": 2.64}, {"charges": "0/-1", "above_valence_band_eV": 2.2, "below_conduction_band_eV": 0.89}], "formation_energy_with_fermi_level_at_valence_band_top_eV": {"+2": 0.58, "+1": -0.09, "0": 0.36, "-1": 2.56, "-2": 6.27}, "formation_energy_with_fermi_level_in_mid_gap_eV": 0.36, "growth_for_these_energies": {"favours_the_defect": "most", "chemical_potentials_from_elements_at_0_K_eV": {"Ni": -0.21, "Zn": -1.21}, "in_equilibrium_with": ["the phases into which the crystal would decompose, in its place", "solid AgAlS₂ from the Materials Project", "solid NiS"]}, "unpaired_electrons": {"+1": 3, "0": 2, "-1": 1}, "capture_of_a_carrier": {"charge_before": -1, "captures": "hole", "zero_phonon_line_eV": 2.2, "relaxation_energy_eV": 0.24, "mean_phonon_energy_meV": 34, "huang_rhys_factor": 7.2, "classical_barrier_to_nonradiative_capture_eV": 3.93, "emission_peak_if_radiative_eV": 1.95, "emission_width_at_300_K_eV": 0.28}}, "structure": {"cell": {"a": 5.538, "c": 10.63}, "sites": [["Ag", "2a", 0, 0, 0], ["Zn", "4d", 0, 0.5, 0.25], ["Al", "2b", 0, 0, 0.5], ["S", "8i", 0.2292, 0.2292, 0.3711]], "relaxed_in": "r²SCAN", "starting_structure": "a calculated one from the Alexandria database"}, "ground_state": {"method": "r²SCAN", "program": "our DFT code", "energy_above_hull_meV_per_atom": 13, "magnetic_order": "none"}, "notes_on_the_results": {"notes": ["Aligned by the mean electrostatic potential, HSE06's valence-band top lies 0.51 eV below r²SCAN's, and its conduction-band bottom 0.16 eV above r²SCAN's, whose gap is 2.41 eV with the supercell's settings. Unless it is said below, a deep level stays put while those edges move, so its depth changes by that edge's shift.", "At a charge of 0, with two unpaired electrons and 80% of the atoms' spin on one Ni, it has 4 S at 2.29 to 2.33 Å, where Zn had 4 S at 2.35 Å. At a charge of −1, with one unpaired electron and 91% of the atoms' spin on one Ni, it has 4 S at 2.30 Å, where Zn had 4 S at 2.35 Å. At a charge of +1, with three unpaired electrons and 58% of the atoms' spin on one Ni, it has 4 S at 2.27 Å, where Zn had 4 S at 2.35 Å.", "These energies put the crystal 13 meV per atom above its competing phases of other formulas, which is within the functional's error, so it is taken as level with them, which narrows the chemical potentials' range or fixes them.", "At a charge of −1 the defect can capture a hole from the valence-band top, which frees 2.20 eV. The atoms then move, by 1.8 amu^½ Å in mass-weighted distance, and give 0.24 eV to phonons, so the emission peaks at 1.95 eV. Of that relaxation, 0.13 eV is the correction for the cell's size, mostly for the ions' polarisation beyond it. The motion and its forces are only those within the cell. By the forces that set off that motion, the phonons' mean energy is 34 meV, and so the Huang–Rhys factor is 7.2. That makes the band 0.21 eV wide at half its height in the cold, and 0.28 eV at 300 K. The two states' parabolas cross 3.9 eV up, which is the classical barrier to capture without light. Any error in HSE06's gap passes into these energies. Stiff modes rule the phonons' mean energy, so the Huang–Rhys factor is a lower bound. This isn't the light of a transition within Ni's own d or f shells, which wasn't calculated. In our tests in GaN, this method's emission peaks were 0.15 to 0.9 eV too low.", "With the Fermi level at the valence-band top, the formation energy is 2.55 eV at a charge of +4. By these runs that charge is never stable, and in a larger cell the defect may not keep it.", "With the Fermi level less than 0.09 eV above the valence-band top, or less than 0.53 eV below the conduction-band bottom, its energy is below zero, so it would form until it had pushed the Fermi level back.", "At a charge of +2, where it isn't stable, the last carriers may be the band's own, which only so small a cell holds near the defect. The level (+1/0) lies inside r²SCAN's own valence band, and would leave the gap if it moved with that edge to HSE06's. An electron that might trap itself beside it wasn't sought. Only the nearest neighbours are listed, so longer bonds may be left out. HSE06 often makes so wide a gap too narrow, by a few tenths of an eV or, in the widest, by over 2 eV, so levels may lie further from one edge or both than is given, and one just inside the true gap may be missed. The edges' error also passes into the formation energies of charged states, and of those with a shallow or localised carrier."]}, "run_times": {"this_property": ["Our DFT code, r²SCAN single point (8 atoms, 75 k-points): 6 s on 4 vCPUs (AMD EPYC).", "Our DFT code, HSE06 single point with band energies (8 atoms, 75 k-points, bands at 3 k-points): 30 s on 16 vCPUs (AMD EPYC).", "Our DFT code, r²SCAN single point with band energies (8 atoms, 147 k-points, bands at 4 k-points): 8 s on 4 vCPUs (AMD EPYC).", "Our DFT code, r²SCAN DFPT Γ-point phonons, permittivity and Born charges with their ground state (8 atoms, 5×5×5 k-mesh, further k-points of its own for the field's response): 22 s on 16 vCPUs (AMD EPYC).", "pydefect, finite-size charge corrections, 33 runs: 1 to 3 s each on 4 vCPUs (AMD EPYC), summing to 78 s.", "Its runs, timed or not, include those on the perfect crystal, and any on an element, but not those behind its hull of competing phases."]}}